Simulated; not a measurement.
{"formula": "Ra2Os7O18", "space_group": "P-1", "property": "Mössbauer parameters", "of": {"nucleus": "189Os"}, "method": {"name": "r²SCAN", "program": "dft", "known_error": "These runs use the DFT code's usual PAW data, as the ground state did."}, "notes": ["The parameters are for atoms at rest. Velocities are for the γ ray of 36.2 keV. The coupling is eQVzz, for the ground level's tabulated quadrupole moment Q of +860 mb (Stone, IAEA, INDC(NDS)-0833, 2021). A site's number counts its element's sites in the structure's order.", "The hyperfine field rests on the calculated magnetic order, leaves out its orbital and dipolar parts, which can be as large, and isn't given as a value. It has hardly been tested at this nucleus, and may be several times off.", "The isomer shift is against a source of ¹⁸⁹Ir, from the density at the nucleus by a straight line that is fitted to the measured shifts of 5 sites. So few sites, none of them in an alloy, make the known error itself unsure, and three of them are complex ions, which we calculated in salts of our own choice. We haven't compared this nucleus's calculated couplings with measured ones.", "Spin–orbit coupling is left out, which can move the gradients at and beside Os. In our tests it moved some heavy elements' by next to nothing, and Bi's in Bi₂Se₃ by over half.", "The gradients are those of the magnetic state, whose order, uneven filling of the orbitals or slight distortion can give a site a gradient or an asymmetry that the structure's symmetry forbids.", "The gradient at Os depends on how its open d shell is filled, which spin–orbit coupling, left out here, can change. In our tests on four salts of Fe with nearly degenerate d orbitals, the splittings were mostly 1.6 to 3 times too large.", "The remaining notes are on the crystal's structure and ground state.", "Nearly all the compounds of Ra from which the hull is built are copies of like elements' compounds, so a missing competing phase is likelier than usual.", "Without a U, r²SCAN can turn an insulating oxide or halide with moments into a metal.", "The magnetic orders were compared without spin–orbit coupling, which is strong on Os, and can change which is lowest.", "r²SCAN can give a metal moments that are too large, or that the real one lacks, and can choose the wrong order."], "values": {"sites": {"Os1": {"isomer_shift_mm_per_s": 0.44, "quadrupole_coupling_mm_per_s": -20.14, "Vzz_1e21_V_per_m2": -28.3, "asymmetry": 0.46, "Vzz_axis": "at 89° to its shortest bond (to O)", "contact_hyperfine_field_T": null}, "Os2": {"isomer_shift_mm_per_s": 0.4, "quadrupole_coupling_mm_per_s": -12.72, "Vzz_1e21_V_per_m2": -17.9, "asymmetry": 0.57, "Vzz_axis": "towards a neighbouring O", "contact_hyperfine_field_T": null}, "Os3": {"isomer_shift_mm_per_s": 0.06, "quadrupole_coupling_mm_per_s": 8.32, "Vzz_1e21_V_per_m2": 11.7, "asymmetry": 0.71, "Vzz_axis": "at 46° to its shortest bond (to O)", "contact_hyperfine_field_T": null}, "Os4": {"isomer_shift_mm_per_s": 0.67, "quadrupole_coupling_mm_per_s": 13.76, "Vzz_1e21_V_per_m2": 19.3, "asymmetry": 0.31, "Vzz_axis": "at 56° to its shortest bond (to O)", "contact_hyperfine_field_T": null}}, "mean_isomer_shift_mm_per_s": 0.39}, "structure": {"cell": {"a": 6.851, "b": 7.318, "c": 7.476, "alpha": 94.99, "beta": 92.01, "gamma": 115.35}, "sites": [["Ra", "2i", 0.3109, 0.6825, 0.1227], ["Os", "1a", 0, 0, 0], ["Os", "2i", 0.1953, 0.3669, 0.6766], ["Os", "2i", 0.2093, 0.8557, 0.6813], ["Os", "2i", 0.3718, 0.282, 0.3983], ["O", "2i", 0.0751, 0.7656, 0.4577], ["O", "2i", 0.0873, 0.2541, 0.8996], ["O", "2i", 0.1142, 0.5846, 0.7601], ["O", "2i", 0.0895, 0.1488, 0.2489], ["O", "2i", 0.2617, 0.9762, 0.925], ["O", "2i", 0.2894, 0.1409, 0.6194], ["O", "2i", 0.331, 0.5349, 0.4734], ["O", "2i", 0.4834, 0.555, 0.7955], ["O", "2i", 0.5068, 0.9069, 0.6747]], "relaxed_in": "r²SCAN", "starting_structure": "a guess, made by putting other elements into another crystal's structure, with its cell estimated from like compounds, by learned potentials and a fit to DFT's volumes"}, "ground_state": {"method": "r²SCAN", "program": "dft", "energy_above_hull_meV_per_atom": 0, "magnetic_order": "ferrimagnetic"}, "notes_on_the_results": {"notes": ["At Os1 the calculation gives a contact hyperfine field of +26.6 T, counted as positive along the crystal's net spin moment.", "At Os2 the calculation gives a contact hyperfine field of +7.4 T, counted as positive along the crystal's net spin moment.", "At Os3 the calculation gives a contact hyperfine field of −10.5 T, counted as positive along the crystal's net spin moment.", "At Os4 the calculation gives a contact hyperfine field of −21.4 T, counted as positive along the crystal's net spin moment.", "By Löwdin's projections in the DFT code, Os1's d orbitals hold 5.95 electrons, and dxy + dx²−y² − (dxz + dyz)/2 − dz² is −0.21, with z along the axis of Vzz; Os2's d orbitals hold 6.01 electrons, and dxy + dx²−y² − (dxz + dyz)/2 − dz² is −0.06, with z along the axis of Vzz; Os4's d orbitals hold 6.03 electrons, and dxy + dx²−y² − (dxz + dyz)/2 − dz² is +0.42, with z along the axis of Vzz. These counts move charge from anions to cations, so they compare only between sites with like neighbours, and to about 0.03 electron. A positive imbalance makes Vzz more positive, but uneven p orbitals, which aren't counted, often outweigh it."]}, "run_times": {"this_property": ["r²SCAN single point with electric field gradients (27 atoms, 336 k-points, spin-polarised): 3.9 min on 16 vCPUs (Intel Xeon).", "r²SCAN single point with electric field gradients on a coarser k-mesh as a check (27 atoms, 180 k-points, spin-polarised): 2.2 min on 16 vCPUs (Intel Xeon).", "r²SCAN single point (27 atoms, 320 k-points, spin-polarised): 7.7 min on 16 vCPUs (Intel Xeon).", "Together these used 3.7 vCPU-hours."]}}